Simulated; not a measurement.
{"material": "LiIrAl2", "structure_type": "space group Fm-3m", "space_group": "Fm-3m (225)", "method": "Plane-wave PAW DFT, on a perfect, fully ordered crystal. r²SCAN, PBEsol and RPBE each relaxed it at 0 K within its space group, and searched its primitive cell for a lower electronic or magnetic state. Each keeps its own lattice. The main method is r²SCAN, whose lattice and moments any further method takes, with no such search. Spin–orbit coupling is left out unless it's named. The linearised Boltzmann equation was solved with harmonic phonons and their couplings from density-functional perturbation theory. It leaves out thermal expansion, anharmonicity, defects, and scattering by other electrons or by spins. A mean resistivity is that of the mean conductivity. A mean free path is the Fermi surface's ρλ over the resistivity, unless it's weighted by the current.", "lab_check": "This method missed its lab check. At room temperature the main method differed from the measured phonon-limited resistivities of 10 compounds by a factor of 1.6 on average (7 too low). Studies of one compound can differ by 70%. It differed from 16 less certain values, most of which include defects' resistance, by a factor of 1.9 on average (15 too low).", "conventional_cell_by_method": {"r²SCAN": {"a_A": 6.0033}, "PBEsol": {"a_A": 5.993}, "RPBE": {"a_A": 6.0797}}, "primitive_cell_in_r²SCAN": {"vectors_A": [[0.0, 3.0016, 3.0016], [3.0016, 0.0, 3.0016], [3.0016, 3.0016, 0.0]], "fractional_sites": [["Li", 0.0, 0.0, 0.0], ["Ir", 0.5, 0.5, 0.5], ["Al", 0.25, 0.25, 0.25], ["Al", 0.75, 0.75, 0.75]]}, "by_method": {"r²SCAN": {"resistivity_uohm_cm": {"295 K": 9.72, "373 K": 12.7, "673 K": 23.7}, "at_295_K": {"mean_free_path_nm": 8.69, "current_weighted_mean_free_path_nm": 10.1}, "on_the_0_K_Fermi_surface": {"electron_phonon_coupling": 0.476, "transport_coupling": 0.474, "log_mean_phonon_meV": 17.1, "squared_plasma_energy_eV2": 52.6}}, "PBEsol": {"resistivity_uohm_cm": {"295 K": 9.44, "373 K": 12.3, "673 K": 23.0}, "at_295_K": {"mean_free_path_nm": 8.91, "current_weighted_mean_free_path_nm": 10.3}, "on_the_0_K_Fermi_surface": {"electron_phonon_coupling": 0.442, "transport_coupling": 0.441, "log_mean_phonon_meV": 16.9, "squared_plasma_energy_eV2": 50.4}}, "RPBE": {"resistivity_uohm_cm": {"295 K": 10.4, "373 K": 13.5, "673 K": 25.1}, "at_295_K": {"mean_free_path_nm": 8.36, "current_weighted_mean_free_path_nm": 9.64}, "on_the_0_K_Fermi_surface": {"electron_phonon_coupling": 0.463, "transport_coupling": 0.46, "log_mean_phonon_meV": 16.2, "squared_plasma_energy_eV2": 48.2}}, "r²SCAN with spin–orbit coupling": {"resistivity_uohm_cm": {"295 K": 11.1, "373 K": 14.5, "673 K": 27.0}, "at_295_K": {"mean_free_path_nm": 8.03, "current_weighted_mean_free_path_nm": 9.23}, "on_the_0_K_Fermi_surface": {"electron_phonon_coupling": 0.481, "transport_coupling": 0.479, "log_mean_phonon_meV": 17.2, "squared_plasma_energy_eV2": 46.5}}}, "mean_resistivity_at_295_K": {"range_across_methods_as_percent_of_their_mean": 16.0, "over_copper's_in_the_same_functional": {"r²SCAN": 5.86, "PBEsol": 5.82, "RPBE": 5.56, "r²SCAN with spin–orbit coupling": 6.69}}, "convergence_in_r²SCAN_at_295_K": {"meshes": {"electrons": [16, 16, 16], "phonons": [4, 4, 4], "scattering": [16, 16, 16]}, "compared_with": "only a scattering mesh of half the divisions", "largest_change_of_the_resistivity_along_an_axis_percent": -0.6}, "run_times": ["r²SCAN relaxation of the crystal, with a search for lower electronic states, in the DFT code (4 atoms): 36 s on 32 vCPUs (AMD EPYC 9755).", "PBEsol relaxation of the crystal, with a search for lower electronic states, in the DFT code (4 atoms): 29 s on 32 vCPUs (AMD EPYC).", "RPBE relaxation of the crystal, with a search for lower electronic states, in the DFT code (4 atoms): 17 s on 32 vCPUs (AMD EPYC).", "r²SCAN phonons and phonon-limited resistivity, in the DFT code, 2 runs (4 atoms): 40 to 48 s each on one H100.", "PBEsol phonons and phonon-limited resistivity, in the DFT code, 2 runs (4 atoms): 276 to 296 s each on 32 vCPUs (AMD EPYC 9755, Intel Xeon).", "RPBE phonons and phonon-limited resistivity, in the DFT code (4 atoms): 62 s on one H100.", "r²SCAN with spin–orbit coupling phonons and phonon-limited resistivity, in the DFT code, 2 runs (4 atoms): 70 to 92 s each on one H100.", "RPBE phonons and phonon-limited resistivity, in the DFT code (4 atoms): 240 s on 32 vCPUs (AMD EPYC 9755)."]}